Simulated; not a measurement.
{"formula": "Ag3CuF6", "space_group": "P2_1/c", "property": "magnetic ordering temperature, exchange couplings and magnons", "method": {"name": "r²SCAN+U (U = 3 eV on Cu) fit to collinear orders' energies, with a classical Monte Carlo", "program": "The DFT code and UppASD 6.0.2", "known_error": "Our tests had too few crystals with such spins to give its error."}, "notes": ["The couplings are from the energies of collinear orders, with the relaxed crystal held. 27 runs were made, in cells of up to 40 atoms. The k-meshes have 36 to 72 points.", "The Curie–Weiss temperature is much rougher than an ordering temperature, and can have the wrong sign where couplings compete.", "With the same couplings, quantum spins S would have mean-field and Curie–Weiss temperatures (S + 1)/S times as large as these classical ones.", "With a U the couplings and magnons may still be too strong. Classical spins order too low, which can hide that in the temperature.", "An element's sites are numbered as they come in the structure.", "The remaining notes are on the crystal's structure and ground state.", "r²SCAN+U can choose the wrong magnetic order, or give one to a crystal that really has none.", "Where Cu is beyond divalent, the gap and the moments can be false: r²SCAN with a U gave both to LaCuO₃, whose films are paramagnetic metals (Wang et al., arXiv:2504.07369, 2025)."], "caution": "The crystal's structure or ground state is in some doubt; see the notes after the results.", "structure": {"cell": {"a": 5.77, "b": 5.932, "c": 9.708, "beta": 126.18}, "sites": [["Ag", "2a", 0, 0, 0], ["Ag", "4e", 0.2283, 0.0607, 0.7516], ["Cu", "2d", 0.5, 0, 0.5], ["F", "4e", 0.1241, 0.2006, 0.4447], ["F", "4e", 0.2914, 0.7295, 0.4427], ["F", "4e", 0.3703, 0.0412, 0.2646]], "relaxed_in": "r²SCAN+U (U = 3 eV on Cu)", "starting_structure": "a calculated one from the Open Quantum Materials Database"}, "values": {"neel_temperature_K": null}, "ground_state": {"method": "r²SCAN+U", "program": "dft", "energy_above_hull_meV_per_atom": 11, "magnetic_order": "antiferromagnetic"}, "notes_on_the_results": {"notes": ["Without a U, this fit gave KCuF₃ five times its measured temperature, so with spins on Cu none of the figures below is given as a value.", "They are fitted to E = −Σ J e·e over pairs of unit vectors, so a positive J favours parallel spins. There are 15 couplings, out to 7.8 Å, which take in those of longer bonds. Of the couplings, 10 are too small to tell from none, and taken as none. The fit has no separate term for 2 bonds within that reach. The fit misses the energies by 0.32 meV per spin, where those energies span 43 meV per spin. The spins are Ag1 1.0 and Cu 1.0 μB, by the orders' net moments. Divalent silver is like divalent copper, for which KCuF₃ came out over four times too warm, and it has hardly been tested here.", "The chief couplings in meV, each with the first atom's number of such neighbours and how their spins lie: Ag1–Cu −16.6 (2 at 3.92 Å, opposed), +4.9 (2 at 4.14 Å, parallel); Cu–Cu −0.19 (4 at 5.69 Å, opposed); Ag1–Ag1 −0.32 (4 at 5.71 Å, opposed), −0.9 (2 at 5.77 Å, parallel).", "All of one atom's couplings add up to: Ag1 +42.4, Cu +43.8 meV. In such a sum each counts as positive where it favours this order. In the model, parallel spins lie 34 meV per spin above this order, with the structure held.", "In the model this order is stable against every small turn, so no spiral, canting or other order lies lower.", "In a classical Monte Carlo (UppASD) it orders at 90 K, against 167 K in mean field. The Curie–Weiss temperature is −97 K.", "Magnons, by UppASD's linear spin-wave theory without anisotropy: their band is 108 meV wide, and long waves travel at 41 km/s in the fastest direction and 14 in the slowest.", "The remaining notes are on the crystal's structure and ground state.", "The crystal has moments on Ag, which has no U, and in our tests on such compounds the gap in r²SCAN+U was typically a third of HSE06's."]}, "run_times": {"this_property": ["r²SCAN+U single point, 27 runs (spin-polarised): from 16 s (20 atoms, 72 k-points) to 2.0 min (40 atoms, 36 k-points) on 16 vCPUs (AMD EPYC), summing to 24 min.", "UppASD, classical Heisenberg Monte Carlo temperature scan with the model's ground state and spin waves (4 spins and 18 couplings per cell, supercells of some thousands of spins): 16 s on 16 vCPUs (Intel Xeon).", "Together these used 6.5 vCPU-hours."]}}